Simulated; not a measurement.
{"formula": "SiP2O7", "space_group": "P6_3/m", "property": "point defect", "of": {"defect": "Nb on Si's site"}, "method": {"name": "HSE06 supercell at one k-point, with the atoms held where r²SCAN left them after a search in PBEsol, and corrected for its size", "program": "VASP 6.6.1, with our DFT code for the band gap and the permittivities, and pydefect 0.10.1 for the correction"}, "notes": ["Charges from +1 to −3 were calculated, in a supercell of 80 atoms whose images lie 9.4 Å apart. There, at one mean-value k-point, away from Γ, VASP relaxed 24 defect structures with PBEsol, and then, with r²SCAN, the best at each charge that the defect held. A relaxation stops, often at its first step in the second functional, once it is predicted to gain under 4 meV more in the first or 8 meV in the second, and that gain is counted. One that runs out of steps may have up to 50 meV left. The size correction (after Kumagai and Oba) uses a static permittivity of 5.6 to 6.1 by axis.", "VASP then ran HSE06 on five of the defect's structures and on the perfect cell, with the atoms held. Those are the states that were stable in r²SCAN or might become so, with any other spin that lay lowest in PBEsol but that neither of the two could hold, and the hybrid hasn't tested any other charge. The valence-band top is the perfect cell's highest level, moved by r²SCAN's step from its k-point to the true top, and the gap of 8.2 eV is HSE06's by our DFT code.", "Where Nb has a partly filled d or f shell, its levels are less sure, since its structures and spins come from semilocal functionals, and a hybrid too can misplace such a shell.", "Each charge's spin was chosen at a k-point that splits degenerate levels, and in PBEsol unless another came close there, so a higher one may be the true one. Only the nearest neighbours are listed, so longer bonds may be left out.", "The remaining notes are on the crystal's structure and ground state.", "A real form can lie above another if it is made at high pressure or temperature. DFT can also misrank two forms, as r²SCAN puts rutile above anatase, and hcp Co above bcc.", "The gap in r²SCAN is typically 20 to 30% too narrow, by our tests."], "caution": "Some of these results are doubtful; see the notes after them.", "values": {"host_band_gap_eV": 8.19, "stable_charges": null, "transition_levels": [{"charges": "+1/0", "above_valence_band_eV": 3.68, "below_conduction_band_eV": 4.5}, {"charges": "0/-1", "above_valence_band_eV": 5.47, "below_conduction_band_eV": 2.72}, {"charges": "-1/-3", "above_valence_band_eV": null, "below_conduction_band_eV": null}]}, "structure": {"cell": {"a": 4.718, "c": 12.032}, "sites": [["Si", "2b", 0, 0, 0], ["P", "4f", "1/3", "2/3", 0.12], ["O", "2c", "1/3", "2/3", 0.25], ["O", "12i", 0.0637, 0.3298, 0.086]], "relaxed_in": "r²SCAN", "starting_structure": "a measured one from the Crystallography Open Database"}, "ground_state": {"method": "r²SCAN", "program": "our DFT code", "energy_above_hull_meV_per_atom": 6, "magnetic_order": "none"}, "notes_on_the_results": {"notes": ["The study in r²SCAN has these doubts. At a charge of −3, but for the move of the conduction-band bottom to HSE06's, electrons are bound hardly more deeply than in the perfect crystal, if at all, and may lie on the host. So that charge isn't counted. Whether a charge more negative than −1 is stable isn't known, since that turns on an energy that this method can't give. The hybrid ran only on its structures, so a level beside a charge of −3 isn't settled here either.", "As the Fermi level rises through the gap, the defect's charge seems to go from +1 to 0, then −1, then −3. (+1/0) lies 3.68 eV above the valence-band top and 4.50 eV below the conduction-band bottom. (0/−1) lies 5.47 eV above the valence-band top and 2.72 eV below the conduction-band bottom. (−1/−3) isn't settled, and came out 6.75 eV above the valence-band top and 1.43 eV below the conduction-band bottom. It takes more than one electron at once (negative U), and there the charge −2 lies 0.84 eV higher.", "Counting from the valence-band top, the study from r²SCAN's energies, in the same gap, has (+1/0) at 3.94 eV; (0/−1) at 5.60 eV; (−1/−3) at 6.76 eV. Not all of that study's levels are settled.", "At a charge of +1, it has 6 O at 1.97 Å, where Si had 6 O at 1.77 Å. At a charge of 0, with one unpaired electron and 95% of the atoms' spin on one Nb, it has 6 O at 2.03 to 2.06 Å, where Si had 6 O at 1.77 Å. At a charge of −1, with two unpaired electrons and 96% of the atoms' spin on one Nb, it has 6 O at 2.11 Å, where Si had 6 O at 1.77 Å. At a charge of −3, with two unpaired electrons and 97% of the atoms' spin on one Nb, it has 6 O at 2.16 Å, where Si had 6 O at 1.77 Å.", "HSE06 often makes so wide a gap too narrow, by a few tenths of an eV or, in the widest, by over 2 eV, so levels may lie further from one edge or both than is given, and one just inside the true gap may be missed.", "The remaining notes are on the crystal's structure and ground state.", "The crystal's relaxation began in space group P6_3 with 20 atoms in the primitive cell, and ended within 0.03 Å of the higher symmetry of space group P6_3/m.", "The crystal lies 6 meV per atom above another structure of this formula, a measured one (COD 8103663) in space group P2_1/c."], "on_the_method": {"known_error": "Twenty donors' levels were 0.13 eV from measured ones on average, but the eight deeper than 0.1 eV were 0.3 off and the worst 1.2."}}, "run_times": {"this_property": ["Our DFT code, r²SCAN single point (20 atoms, 50 k-points): 8 s on 4 vCPUs (AMD EPYC).", "Our DFT code, HSE06 single point with band energies (20 atoms, 32 k-points, bands at 1 k-point): 27 s on 16 vCPUs (AMD EPYC).", "Our DFT code, r²SCAN single point with band energies (20 atoms, 108 k-points, bands at 4 k-points): 10 s on 4 vCPUs (AMD EPYC).", "Our DFT code, r²SCAN DFPT Γ-point phonons, permittivity and Born charges with their ground state (20 atoms, 50 k-points, further k-points of its own for the field's response): 24 s on 16 vCPUs (AMD EPYC).", "pydefect, finite-size charge corrections, 30 runs: 2 to 4 s each on 4 vCPUs, summing to 75 s.", "Its runs, timed or not, include those on the perfect crystal, and the semilocal search for the defect's structures."]}}